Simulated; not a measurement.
{"formula": "SrCrF5", "space_group": "P2_12_12_1", "property": "a calculation that gave no result", "of": {"calculation": "magnetocrystalline anisotropy", "settings": {"functional": "r2SCAN", "self-consistent": false}}, "method": {"name": "magnetocrystalline anisotropy, for the crystal as relaxed in r²SCAN+U (U = 1 eV on Cr)", "program": "dft"}, "notes": ["The remaining notes are on the crystal's structure and ground state.", "In our tests on five chlorides and bromides, the gap in r²SCAN with a U was up to 1.5 eV too narrow. We have tested no fluoride, whose gap may be several eV too narrow.", "r²SCAN+U can choose the wrong magnetic order, or give one to a crystal that really has none."], "caution": "The crystal's structure or ground state is in some doubt; see the notes after the results.", "structure": {"cell": {"a": 4.989, "b": 5.591, "c": 13.292}, "sites": [["Sr", "4a", 0.2437, 0.1558, 0.3412], ["Cr", "4a", 0.1738, 0.8614, 0.5883], ["F", "4a", 0.0068, 0.1236, 0.5244], ["F", "4a", 0.0793, 0.3688, 0.8068], ["F", "4a", 0.0641, 0.1338, 0.9791], ["F", "4a", 0.1219, 0.9328, 0.1691], ["F", "4a", 0.159, 0.3955, 0.1555]], "relaxed_in": "r²SCAN+U (U = 1 eV on Cr)", "starting_structure": "a guess, made by putting other elements into another crystal's structure, and relaxing or resizing it with learned potentials"}, "ground_state": {"method": "r²SCAN+U", "program": "dft", "energy_above_hull_meV_per_atom": 0, "magnetic_order": "antiferromagnetic", "kind_of_order_is_decided_in_this_method": false}, "notes_on_the_results": {"notes": ["The anisotropy is not settled, since the spins' response to spin–orbit coupling comes out unstable. An unstable response may be the method's fault, or the calculated collinear order may be no minimum.", "The remaining notes are on the crystal's structure and ground state.", "The magnetic order is undecided, since the lowest states are too close to rank with confidence.", "The gap depends on the order: in r²SCAN+U and on the same k-points, another state, with a net moment of 1.5 μB per formula unit, has a gap that is 0.31 eV narrower."]}, "run_times": {"this_calculation": ["r²SCAN single point with force-theorem magnetic anisotropy, stopped by an error, 3 runs (28 atoms, 24 k-points, spin-polarised): 89 s to 1.9 min each on 16 vCPUs (AMD EPYC), summing to 5.1 min."]}}